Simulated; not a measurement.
{"formula": "Na3La2TmTe6", "space_group": "C2/m", "property": "refractive index and optical absorption", "method": {"name": "r²SCAN+rVV10 by independent particles, moved to HSE06's gap, without excitons, local fields, phonons or spin–orbit coupling", "program": "our DFT code", "known_error": "We have no test with 4f electrons held in the core, and in our tests on 54 other crystals with direct gaps over 1.2 eV, it missed the refractive index measured below the gap by 3% on average."}, "notes": ["The onsets share the error of HSE06's gap. In our tests on six semiconductors with 4f electrons in the core, HSE06's gap was narrower than the measured one, mostly an edge of absorption, by 0.35 eV on average and by up to 0.6.", "Coordinates of k are in the reciprocal axes of the conventional cell.", "The remaining notes are on the crystal's structure and ground state.", "Tm is calculated as trivalent, with its 4f electrons held in the core, so their moment and levels are left out. Its PAW file is pslibrary's, regenerated with an added f projector that was set by agreement with VASP.", "Tm's empty 4f level may really lie below the conduction band, and narrow the gap.", "The gap in r²SCAN+rVV10 is typically 20 to 30% too narrow, by our tests.", "With spin–orbit coupling a gap in r²SCAN+rVV10 is usually too narrow, so it needn't be nearer the real one than the gap without.", "The ground state's values with spin–orbit coupling are our DFT code's without it, plus the changes that VASP finds in r²SCAN, since our DFT code can't add it with our PAW files that hold 4f electrons in the core."], "caution": "Some of these results are doubtful; see the notes after them.", "structure": {"cell": {"a": 7.841, "b": 13.582, "c": 7.854, "beta": 109.5}, "sites": [["Na", "2a", 0, 0, 0], ["Na", "4g", 0, 0.3297, 0], ["La", "4h", 0, 0.166, 0.5], ["Tm", "2d", 0, 0.5, 0.5], ["Te", "4i", 0.2621, 0, 0.7408], ["Te", "8j", 0.2397, 0.3404, 0.7411]], "relaxed_in": "r²SCAN+rVV10", "starting_structure": "a calculated one from the Alexandria database"}, "values": {"refractive_index_at_long_wavelengths": 2.59, "electronic_permittivity": 6.68, "refractive_index_at_589_nm": 2.91, "refractive_index_at_589_nm_by_polarisation": {"perpendicular to the ab plane": 2.74, "along b": 2.99, "along a": 2.99}, "birefringence_at_long_wavelengths": 0.152, "birefringence_at_589_nm": 0.254, "abbe_number": null, "onset_of_direct_absorption_at_1_per_μm_eV": 2.75, "onset_above_band_gap_eV": 0.75, "onset_of_direct_absorption_at_10_per_μm_eV": 2.88, "direct_absorption_at_589_nm_per_μm": 0, "efficiency_of_an_ideal_solar_cell_0.5_μm_thick_by_direct_absorption_percent": 6.3}, "ground_state": {"method": "r²SCAN+rVV10", "program": "our DFT code", "energy_above_hull_meV_per_atom": 7, "magnetic_order_without_4f_moments": "none"}, "notes_on_the_results": {"notes": ["Every transition is moved up by 0.33 eV, which makes the least direct gap 2.40 eV, as in HSE06. The band gap in HSE06 is 1.99 eV, and without phonons nothing is absorbed between the two.", "The transition across r²SCAN+rVV10's least direct gap, at the zone-boundary point k = (0.5, 0.5, −0.5), is forbidden or nearly so: its Kane energy 2|p|²/m is under 0.01 eV. The first transition at that point whose mean Kane energy is 1 eV or more lies 0.44 eV higher.", "Direct absorption that is under 1 per μm, but can still matter in a thick piece, begins at the least direct gap of 2.40 eV.", "The polarisations' onsets lie close together: their spread, from where one reaches 1 per μm to where all do, is 0.02 eV.", "Up to 9 eV, the mean ε₂, smoothed by 0.1 eV, has peaks of 11 at 3.2 eV and 11 at 5.6 eV.", "The mean index rises by 0.4081 from 656 to 486 nm, for an Abbe number of 4.7, which doesn't count, since the crystal absorbs at or near those wavelengths.", "Sunlight (AM1.5G) offers 14.7 mA/cm² above the band gap of 1.99 eV, of which a film 500 nm thick on a mirror, with no reflection at its front, absorbs 4.1 by direct transitions. With only the radiative loss of a perfect absorber with that gap, a film's efficiency would be 6.3%. With so indirect a gap a real film also absorbs with a phonon's help, as silicon does, and could be far more efficient.", "If p, d or f levels of Te form a band edge, spin–orbit coupling mixes them, which can brighten a weak or forbidden transition, though not one that parity forbids. The 4f electrons of Tm are held in the core, so every transition from or to them is missing, and the real crystal can absorb light below these onsets. r²SCAN+rVV10 misplaces the f levels of La, so the transitions from or to them are unreliable.", "Spin–orbit coupling, which is left out, narrows the least direct gap by an estimated 0.10 eV, and may move the onsets by as much.", "The remaining notes are on the crystal's structure and ground state.", "The ground state's band edges weren't searched for again with spin–orbit coupling, so its gap with that may be too wide."]}, "run_times": {"this_property": ["Our DFT code, HSE06 single point with band energies (12 atoms, 3×3×3 k-mesh, bands at 8 k-points): 4.7 min on 16 vCPUs (Intel Xeon).", "Our DFT code, r²SCAN+rVV10 single point with independent-particle optics (12 atoms, 36 k-points, 176 bands, k·p interpolation between the k-points): 2.6 min on 4 vCPUs (Intel Xeon).", "Our DFT code, r²SCAN+rVV10 single point with independent-particle optics (12 atoms, 36 k-points, 1 k-point for the optics, 53 empty bands): 56 s on 4 vCPUs (Intel Xeon).", "Together these used 89 vCPU-minutes."]}}